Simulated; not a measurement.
{"material": "Ir(001) on CaWO₄(001) (scheelite structure)", "family": "metal films on oxides and halides", "design": {"metal": "Ir(001)", "substrate": "CaWO4(001)"}, "interface": "Ir(001) on CaWO₄(001) (scheelite structure)", "metal_structure": "fcc", "model": "A clean film on a clean face, at 0 K. It is strained to a common cell with at least six of its atoms to a layer, and never to a smaller one or a multiple of that, even where the two lattices match, so it usually meets the face at many different sites. The work of adhesion is the work to part them, or twice the metal's surface energy if that is less. The contact angle follows from it by the Young–Dupré equation.", "method": "r²SCAN+rVV10 with PAW at 450 eV, in the DFT code. The learned potential PET-MAD searched for the face's reconstruction and the film's placing, and DFT relaxed the lowest that it found, with the ceramic's lower half held and the film's outer layers rigid. There is no dipole correction. Each material's crystal and surface energy, and an insulator's band edges, were calculated once beforehand, and aren't among this design's timed runs.", "check_against_measurements": {"summary": "The work of adhesion was compared with published wetting, mostly read at second hand (Harding 1970, Ogino 1973, Li 1992, Gladkikh 2015, and others). Nearly all is of liquid drops, whose works were divided by 0.78, the median ratio of the liquids' measured tensions to the calculated surface energies. On 46 pairs, changes were 0.73 J/m² off, against 0.84 for predicting none, but changes of substrate alone were no better than predicting none, and Fe, Co and Ni on silica came out about 1 J/m² too low. So the least change is supported only for a change of metal. A single contact angle, fitted to all pairs, does better, at 0.60. Pairs that reacted in the laboratory were left out, though some are allowed here, such as Ti on MgO. The angle was not scored, and the height and the barrier are unchecked. Three pairs that were found later, on Y₂O₃ and BaTiO₃, were missed by 0.4 to 0.6 J/m², and leave those figures nearly as they are. Only 16 of the listed crystals were compared, so the rest are unchecked, as are films of Sb, Bi and compounds.", "properties": {"work of adhesion": {"bar": "missed, with an error in a change of 0.73 J/m² where at most 0.45 was allowed, and 73% of signs right where 80% were needed", "least_change_taken_as_resolved": "0.8 J/m²"}}, "failed": {"a work of adhesion's change between two substrates": "an error in a change of 0.68 J/m², against a bar of 0.45 and 0.60 for predicting no change"}}, "warnings": ["There is no Hubbard U, and no spin unless the metal is a magnet, so electrons that pass to the oxide's cations are poorly described."], "caution": "Some of these results are doubtful; see the notes after them.", "work_of_adhesion_J_per_m2": 0.94, "work_to_part_J_per_m2": 0.94, "work_to_part_before_sides_relax_J_per_m2": 1.77, "work_to_part_by_PET_MAD_J_per_m2": 0.65, "given_back_as_sides_relax_J_per_m2": {"film": 0.14, "ceramic": 0.68}, "contact_angle_degrees": 137, "metal_surface_energy_J_per_m2": 3.55, "ceramic_surface_energy_mean_of_both_faces_J_per_m2": 0.75, "first_layer_above_highest_ceramic_atom_angstrom": 1.87, "first_layer_to_nearest_ceramic_atom": {"Ir–O": {"least_angstrom": 2.0, "mean_angstrom": 2.58, "film_atoms": 15, "film_atoms_near_the_least": 7, "near_means_within_angstrom": 0.35}, "Ir–Ca": {"least_angstrom": 3.14, "mean_angstrom": 3.67, "film_atoms": 15, "film_atoms_near_the_least": 7, "near_means_within_angstrom": 0.35}, "Ir–W": {"least_angstrom": 2.71, "mean_angstrom": 3.44, "film_atoms": 15, "film_atoms_near_the_least": 4, "near_means_within_angstrom": 0.35}}, "in_the_top_angstrom_of_a_cell_of_the_bare_face": "2 O", "area_angstrom2": 108.8, "film_principal_strains": [0.0598, -0.0685], "angle_as_laid_between_film_shortest_in_plane_bond_and_face_shortest_repeat_degrees": 14.0, "k_mesh": [3, 3, 1], "electron_barrier_with_HSE06_edges_eV": 1.83, "ceramic_HSE06_gap_on_its_mesh_eV": 5.69, "barrier_range_over_the_middle_atoms_eV": 0.48, "barrier_definition": "The bulk's HSE06 conduction edge, lined up on the electrostatic potential at the slab's middle atoms, less the slab's r²SCAN+rVV10 Fermi level. The range is the span of those atoms' line-ups. That span is between single sites of a thin, relaxed slab, and isn't the mean's error. In 173 test designs the innermost atoms alone moved the mean by at most about 0.25 eV.", "bulk_HSE06_and_r2SCAN_edges_seconds_on_16_CPUs": 57, "crystals": ["CaWO₄ is indexed in I41/a, with a = 5.217 Å, c = 11.261 Å, as DFT relaxed it. It started from the Crystallography Open Database's entry 9009627, which PET-MAD relaxed first."], "structure_relaxed_by_PET_MAD": {"cell_angstrom": [[-10.433, 0.0, 0.0], [-5.217, -10.433, 0.0], [0.0, 0.0, 29.364]], "elements": ["O", "O", "O", "O", "O", "O", "O", "O", "Ca", "Ca", "Ca", "Ca", "W", "W", "W", "W", "O", "O", "O", "O", "O", "O", "O", "O", "O", "O", "O", "O", "O", "O", "O", "O", "Ca", "Ca", "Ca", "Ca", "W", "W", "W", "W", "O", "O", "O", "O", "O", "O", "O", "O", "O", "O", "O", "O", "O", "O", "O", "O", "Ca", "Ca", "Ca", "Ca", "W", "W", "W", "W", "O", "O", "O", "O", "O", "O", "O", "O", "O", "O", "O", "O", "O", "O", "O", "O", "Ca", "Ca", "Ca", "Ca", "W", "W", "W", "W", "O", "O", "O", "O", "O", "O", "O", "O", "Ir", "Ir", "Ir", "Ir", "Ir", "Ir", "Ir", "Ir", "Ir", "Ir", "Ir", "Ir", "Ir", "Ir", "Ir", "Ir", "Ir", "Ir", "Ir", "Ir", "Ir", "Ir", "Ir", "Ir", "Ir", "Ir", "Ir", "Ir", "Ir", "Ir", "Ir", "Ir", "Ir", "Ir", "Ir", "Ir", "Ir", "Ir", "Ir", "Ir", "Ir", "Ir", "Ir", "Ir", "Ir", "Ir", "Ir", "Ir", "Ir", "Ir", "Ir", "Ir", "Ir", "Ir", "Ir", "Ir", "Ir", "Ir", "Ir", "Ir"], "positions_angstrom": [[-6.364, -4.332, 5.5], [-11.581, -4.332, 5.5], [-6.364, -9.548, 5.5], [-11.581, -9.548, 5.5], [-9.28, -0.876, 5.501], [-4.063, -0.876, 5.501], [-9.28, -6.092, 5.501], [-4.063, -6.092, 5.501], [-7.823, -2.604, 6.505], [-2.606, -2.604, 6.505], [-7.823, -7.821, 6.505], [-13.039, -7.821, 6.505], [-10.431, -5.212, 6.503], [-5.214, -5.212, 6.503], [-10.431, -10.429, 6.503], [-5.214, -10.429, 6.503], [-6.129, -1.286, 7.402], [-0.913, -1.286, 7.402], [-6.129, -6.502, 7.402], [-11.346, -6.502, 7.402], [-9.518, -3.921, 7.402], [-4.301, -3.921, 7.402], [-9.518, -9.138, 7.402], [-14.734, -9.138, 7.402], [-6.96, -3.967, 8.287], [-12.176, -3.967, 8.287], [-6.96, -9.184, 8.287], [-12.176, -9.184, 8.287], [-8.688, -1.242, 8.285], [-3.472, -1.242, 8.285], [-8.688, -6.458, 8.285], [-3.472, -6.458, 8.285], [-10.432, -2.606, 9.237], [-5.215, -2.606, 9.237], [-10.432, -7.822, 9.237], [-5.215, -7.822, 9.237], [-7.823, -5.214, 9.245], [-13.04, -5.214, 9.245], [-7.823, -10.43, 9.245], [-13.04, -10.43, 9.245], [-6.566, -0.813, 10.221], [-1.349, -0.813, 10.221], [-6.566, -6.03, 10.221], [-11.782, -6.03, 10.221], [-9.084, -4.403, 10.221], [-3.867, -4.403, 10.221], [-9.084, -9.62, 10.221], [-14.3, -9.62, 10.221], [-9.128, -1.792, 11.198], [-3.882, -1.792, 11.146], [-9.168, -7.024, 11.17], [-3.888, -7.032, 11.174], [-6.578, -3.437, 11.089], [-11.754, -3.426, 11.211], [-6.518, -8.652, 11.136], [-11.71, -8.603, 11.208], [-10.478, -5.241, 12.127], [-5.206, -5.25, 12.068], [-10.412, -10.413, 12.084], [-15.655, -10.408, 12.107], [-7.845, -2.664, 12.076], [-2.605, -2.578, 12.116], [-7.833, -7.839, 12.044], [-13.023, -7.81, 12.122], [-8.708, -3.91, 13.019], [-3.425, -3.825, 13.108], [-8.555, -9.098, 13.078], [-13.765, -9.142, 13.053], [-7.038, -1.39, 13.063], [-1.782, -1.309, 13.062], [-7.045, -6.559, 12.98], [-12.259, -6.54, 13.114], [-9.727, -1.441, 14.506], [-4.413, -1.243, 13.971], [-9.603, -6.674, 14.381], [-4.395, -6.606, 14.177], [-6.103, -3.896, 13.825], [-11.322, -3.848, 14.364], [-5.828, -9.219, 14.321], [-11.154, -9.107, 14.499], [-7.834, -5.241, 14.78], [-13.121, -5.2, 15.003], [-7.766, -10.432, 14.9], [-13.077, -10.459, 14.878], [-10.542, -2.686, 15.474], [-5.333, -2.567, 14.766], [-10.341, -7.867, 15.482], [-5.089, -7.866, 15.247], [-9.147, -3.807, 15.961], [-4.167, -3.392, 15.793], [-8.869, -8.812, 16.16], [-13.955, -8.618, 15.94], [-6.643, -1.798, 15.734], [-1.619, -1.789, 16.128], [-6.711, -6.992, 15.637], [-11.73, -6.77, 16.066], [-18.579, -9.224, 18.084], [-15.912, -8.712, 18.159], [-13.319, -9.253, 17.802], [-11.246, -7.248, 18.018], [-19.004, -6.312, 18.187], [-20.444, -12.644, 18.205], [-17.839, -11.979, 18.097], [-15.19, -11.24, 18.127], [-12.563, -11.93, 17.783], [-21.172, -9.978, 18.171], [-16.334, -6.431, 17.39], [-19.73, -15.322, 18.133], [-17.195, -14.758, 18.194], [-14.588, -13.895, 17.974], [-22.41, -14.487, 17.956], [-20.113, -8.07, 19.976], [-17.617, -7.652, 20.0], [-15.314, -6.619, 19.914], [-12.845, -6.05, 20.025], [-10.365, -5.445, 19.933], [-21.835, -11.593, 20.127], [-19.391, -10.919, 19.999], [-16.964, -10.268, 19.981], [-14.489, -9.617, 20.102], [-12.13, -8.73, 20.033], [-23.612, -15.058, 20.113], [-21.144, -14.386, 20.153], [-18.7, -13.649, 20.037], [-16.234, -13.052, 19.973], [-13.81, -12.35, 20.045], [-18.531, -9.185, 21.947], [-16.096, -8.49, 21.947], [-13.662, -7.794, 21.947], [-11.228, -7.099, 21.947], [-19.226, -6.403, 21.947], [-20.27, -12.663, 21.947], [-17.835, -11.968, 21.947], [-15.401, -11.272, 21.947], [-12.966, -10.576, 21.947], [-20.965, -9.881, 21.947], [-16.792, -5.708, 21.947], [-19.574, -15.445, 21.947], [-17.14, -14.75, 21.947], [-14.705, -14.054, 21.947], [-22.704, -13.359, 21.947], [-20.096, -8.142, 23.864], [-17.661, -7.447, 23.864], [-15.227, -6.751, 23.864], [-12.793, -6.056, 23.864], [-10.358, -5.36, 23.864], [-21.835, -11.62, 23.864], [-19.4, -10.924, 23.864], [-16.966, -10.229, 23.864], [-14.531, -9.533, 23.864], [-12.097, -8.838, 23.864], [-23.573, -15.098, 23.864], [-21.139, -14.402, 23.864], [-18.705, -13.706, 23.864], [-16.27, -13.011, 23.864], [-13.836, -12.315, 23.864]]}, "structure_relaxed_by_DFT": {"cell_angstrom": [[-10.433, 0.0, 0.0], [-5.217, -10.433, 0.0], [0.0, 0.0, 29.364]], "elements": ["O", "O", "O", "O", "O", "O", "O", "O", "Ca", "Ca", "Ca", "Ca", "W", "W", "W", "W", "O", "O", "O", "O", "O", "O", "O", "O", "O", "O", "O", "O", "O", "O", "O", "O", "Ca", "Ca", "Ca", "Ca", "W", "W", "W", "W", "O", "O", "O", "O", "O", "O", "O", "O", "O", "O", "O", "O", "O", "O", "O", "O", "Ca", "Ca", "Ca", "Ca", "W", "W", "W", "W", "O", "O", "O", "O", "O", "O", "O", "O", "O", "O", "O", "O", "O", "O", "O", "O", "Ca", "Ca", "Ca", "Ca", "W", "W", "W", "W", "O", "O", "O", "O", "O", "O", "O", "O", "Ir", "Ir", "Ir", "Ir", "Ir", "Ir", "Ir", "Ir", "Ir", "Ir", "Ir", "Ir", "Ir", "Ir", "Ir", "Ir", "Ir", "Ir", "Ir", "Ir", "Ir", "Ir", "Ir", "Ir", "Ir", "Ir", "Ir", "Ir", "Ir", "Ir", "Ir", "Ir", "Ir", "Ir", "Ir", "Ir", "Ir", "Ir", "Ir", "Ir", "Ir", "Ir", "Ir", "Ir", "Ir", "Ir", "Ir", "Ir", "Ir", "Ir", "Ir", "Ir", "Ir", "Ir", "Ir", "Ir", "Ir", "Ir", "Ir", "Ir"], "positions_angstrom": [[-6.364, -4.332, 5.5], [-11.581, -4.332, 5.5], [-6.364, -9.548, 5.5], [-11.581, -9.548, 5.5], [-9.28, -0.876, 5.501], [-4.063, -0.876, 5.501], [-9.28, -6.092, 5.501], [-4.063, -6.092, 5.501], [-7.823, -2.604, 6.505], [-2.606, -2.604, 6.505], [-7.823, -7.821, 6.505], [-13.039, -7.821, 6.505], [-10.431, -5.212, 6.503], [-5.214, -5.212, 6.503], [-10.431, -10.429, 6.503], [-5.214, -10.429, 6.503], [-6.129, -1.286, 7.402], [-0.913, -1.286, 7.402], [-6.129, -6.502, 7.402], [-11.346, -6.502, 7.402], [-9.518, -3.921, 7.402], [-4.301, -3.921, 7.402], [-9.518, -9.138, 7.402], [-14.734, -9.138, 7.402], [-6.96, -3.967, 8.287], [-12.176, -3.967, 8.287], [-6.96, -9.184, 8.287], [-12.176, -9.184, 8.287], [-8.688, -1.242, 8.285], [-3.472, -1.242, 8.285], [-8.688, -6.458, 8.285], [-3.472, -6.458, 8.285], [-10.432, -2.606, 9.237], [-5.215, -2.606, 9.237], [-10.432, -7.822, 9.237], [-5.215, -7.822, 9.237], [-7.823, -5.214, 9.245], [-13.04, -5.214, 9.245], [-7.823, -10.43, 9.245], [-13.04, -10.43, 9.245], [-6.566, -0.813, 10.221], [-1.349, -0.813, 10.221], [-6.566, -6.03, 10.221], [-11.782, -6.03, 10.221], [-9.084, -4.403, 10.221], [-3.867, -4.403, 10.221], [-9.084, -9.62, 10.221], [-14.3, -9.62, 10.221], [-9.097, -1.797, 11.15], [-3.876, -1.775, 11.064], [-9.153, -7.0, 11.095], [-3.888, -7.014, 11.103], [-6.597, -3.462, 11.013], [-11.784, -3.437, 11.16], [-6.523, -8.661, 11.084], [-11.726, -8.602, 11.136], [-10.482, -5.241, 12.162], [-5.206, -5.265, 12.067], [-10.425, -10.371, 12.069], [-15.647, -10.431, 12.133], [-7.834, -2.69, 12.042], [-2.628, -2.572, 12.067], [-7.83, -7.822, 11.987], [-13.031, -7.8, 12.063], [-8.724, -3.915, 12.984], [-3.478, -3.794, 13.071], [-8.578, -9.062, 13.019], [-13.784, -9.124, 12.992], [-6.999, -1.411, 13.011], [-1.794, -1.307, 13.003], [-7.047, -6.556, 12.94], [-12.278, -6.536, 13.064], [-9.733, -1.401, 14.263], [-4.404, -1.214, 13.839], [-9.62, -6.617, 14.265], [-4.404, -6.575, 14.099], [-6.16, -3.891, 13.706], [-11.339, -3.841, 14.225], [-5.86, -9.207, 14.212], [-11.177, -9.096, 14.33], [-7.837, -5.239, 14.768], [-13.148, -5.154, 14.995], [-7.8, -10.4, 14.808], [-13.07, -10.462, 14.784], [-10.551, -2.623, 15.272], [-5.367, -2.534, 14.61], [-10.371, -7.848, 15.327], [-5.07, -7.879, 15.141], [-9.13, -3.658, 15.83], [-4.231, -3.316, 15.691], [-8.918, -8.809, 16.016], [-13.93, -8.629, 15.779], [-6.662, -1.802, 15.616], [-1.604, -1.73, 15.945], [-6.7, -7.004, 15.558], [-11.788, -6.809, 15.928], [-18.568, -9.274, 17.922], [-15.921, -8.72, 18.016], [-13.33, -9.222, 17.657], [-11.223, -7.218, 17.881], [-18.977, -6.283, 18.079], [-20.436, -12.643, 18.074], [-17.827, -12.0, 17.941], [-15.175, -11.272, 17.988], [-12.54, -11.95, 17.64], [-21.167, -9.957, 18.033], [-16.307, -6.435, 17.288], [-19.706, -15.316, 18.015], [-17.162, -14.73, 18.056], [-14.554, -13.954, 17.865], [-22.369, -14.484, 17.805], [-20.099, -8.072, 19.803], [-17.604, -7.702, 19.815], [-15.304, -6.651, 19.81], [-12.847, -6.016, 19.793], [-10.347, -5.479, 19.782], [-21.826, -11.568, 19.97], [-19.385, -10.926, 19.834], [-16.94, -10.29, 19.811], [-14.48, -9.64, 19.933], [-12.12, -8.738, 19.894], [-23.622, -14.986, 19.946], [-21.144, -14.387, 20.018], [-18.691, -13.667, 19.854], [-16.221, -13.02, 19.803], [-13.798, -12.33, 19.925], [-18.524, -9.185, 21.796], [-16.09, -8.489, 21.796], [-13.655, -7.794, 21.796], [-11.221, -7.098, 21.796], [-19.219, -6.403, 21.796], [-20.263, -12.662, 21.796], [-17.828, -11.967, 21.796], [-15.394, -11.271, 21.796], [-12.96, -10.576, 21.796], [-20.958, -9.88, 21.796], [-16.785, -5.707, 21.796], [-19.567, -15.445, 21.796], [-17.133, -14.749, 21.796], [-14.698, -14.054, 21.796], [-22.697, -13.358, 21.796], [-20.089, -8.142, 23.713], [-17.654, -7.446, 23.713], [-15.22, -6.75, 23.713], [-12.786, -6.055, 23.713], [-10.351, -5.359, 23.713], [-21.828, -11.619, 23.713], [-19.393, -10.924, 23.713], [-16.959, -10.228, 23.713], [-14.524, -9.532, 23.713], [-12.09, -8.837, 23.713], [-23.566, -15.097, 23.713], [-21.132, -14.401, 23.713], [-18.698, -13.706, 23.713], [-16.263, -13.01, 23.713], [-13.829, -12.315, 23.713]]}, "notes_on_the_results": {"warnings": ["The first layer's atoms have moved sideways against one another by 0.6 Å in rms, so that layer has turned or rearranged under the rest of the film, and the results are for that structure. In PET-MAD this placing takes 0.65 J/m² to part, against a median of 0.39 for all 16.", "The ceramic's top, from which the height is taken, is at its highest O, and 0.20 Å above the bare face's. Of the atoms in its outer 1 Å, 3 of 8 O have risen by 0.12 to 0.21 Å, 3 of 3 W have risen by 0.34 to 0.52 Å, 1 of 4 Ca has risen by 0.18 Å and 3 of 8 O have sunk by 0.12 to 0.25 Å. The rest have kept their heights within 0.1 Å."]}, "run_times": ["search of a film's placings with PET-MAD (156 atoms): 357 s on 16 vCPUs (AMD EPYC).", "r²SCAN+rVV10 relaxation of a slab, 5 runs (60 to 156 atoms): 69 to 671 s each on 16 vCPUs (AMD EPYC).", "r²SCAN+rVV10 levels of a slab (156 atoms): 160 s on 16 vCPUs (AMD EPYC)."]}